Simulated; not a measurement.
{"formula": "Li7Ti5O12", "space_group": "P1", "property": "band gap", "method": {"name": "HSE06, without phonons or spin–orbit coupling", "program": "dft", "known_error": "In our tests on seven magnetic oxides of Ti or V, HSE06's gap was 0.9 to 2.2 eV wider than the measured one."}, "notes": ["The least direct gap is taken within one spin.", "HSE06's band edges were sought on its k-mesh, at points where the ground state's bands lie at or near their edges, and where its own levels pointed to a narrower gap. So a place that symmetry doesn't fix is usually taken from those bands, and is only rough.", "HSE06 can hold up moments and open a false gap in a compound that is really a metal, as many with one d electron or a mixed valence are.", "Coordinates of k are in the reciprocal axes of the conventional cell.", "The remaining notes are on the crystal's structure and ground state.", "r²SCAN+U can choose the wrong magnetic order, or give one to a crystal that really has none.", "A U can give moments to a compound with one d electron that really has none, as it does the metal SrVO₃, and VO₂, whose ions really pair.", "With a U, an order of the d orbitals can distort a crystal far more than it really does."], "caution": "The crystal's structure or ground state is in some doubt; see the notes after the results.", "structure": {"cell": {"a": 5.105, "b": 5.108, "c": 9.829, "alpha": 95.01, "beta": 94.9, "gamma": 119.98}, "sites": [["Li", "1a", 0, 0, 0], ["Li", "1a", 0.0706, 0.3995, 0.2458], ["Li", "1a", 0.15, 0.8057, 0.4894], ["Li", "1a", 0.3058, 0.6468, 1], ["Li", "1a", 0.4834, 0.4849, 0.4946], ["Li", "1a", 0.6594, 0.3055, 0], ["Li", "1a", 0.8275, 0.1533, 0.4891], ["Ti", "1a", 0.2254, 0.2208, 0.745], ["Ti", "1a", 0.4041, 0.0672, 0.2482], ["Ti", "1a", 0.5714, 0.9116, 0.7449], ["Ti", "1a", 0.7352, 0.7313, 0.2422], ["Ti", "1a", 0.9155, 0.5652, 0.745], ["O", "1a", 0.0323, 0.7205, 0.133], ["O", "1a", 0.1072, 0.0786, 0.3574], ["O", "1a", 0.1892, 0.5257, 0.6241], ["O", "1a", 0.2782, 0.9403, 0.8685], ["O", "1a", 0.3916, 0.3621, 0.133], ["O", "1a", 0.4651, 0.795, 0.3574], ["O", "1a", 0.5312, 0.1845, 0.6266], ["O", "1a", 0.6056, 0.6012, 0.851], ["O", "1a", 0.6739, 0.0027, 0.1329], ["O", "1a", 0.749, 0.4364, 0.3575], ["O", "1a", 0.8733, 0.868, 0.6265], ["O", "1a", 0.9458, 0.2746, 0.8714]], "relaxed_in": "r²SCAN+U (U = 1.4 eV on Ti)", "starting_structure": "a calculated one from the Materials Project"}, "values": {"band_gap_eV": 1.29, "gap_type": "between opposite spins", "valence_top_at": "zone-boundary point k = (0, 0, 0.5)", "conduction_bottom_at": "zone-boundary point k = (0, 0.5, −0.5)", "least_direct_gap_eV": 1.64, "least_direct_gap_at": "near k = (0, 0.11, −0.5)", "sizes_of_the_largest_moments_within_atomic_spheres_μB": {"Ti": 0.65}}, "ground_state": {"method": "r²SCAN+U", "program": "dft", "energy_above_hull_meV_per_atom": 8, "band_gap_eV": 0.54, "magnetic_order": "ferromagnetic", "kind_of_order_is_decided_in_this_method": false}, "notes_on_the_results": {"notes": ["The valence top is in the majority spin, and the conduction bottom in the other.", "The remaining notes are on the crystal's structure and ground state.", "The crystal's relaxation began in space group C2/m with 24 atoms in the primitive cell, and didn't keep that symmetry.", "The magnetic order is undecided, since the lowest states are too close to rank with confidence."]}, "run_times": {"this_property": ["HSE06 single point with band energies (24 atoms, 32 k-points, bands at 6 k-points, spin-polarised): 49 s on 16 vCPUs (AMD EPYC)."]}}